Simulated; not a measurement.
{"formula": "MgCu3Si2", "space_group": "Immm", "property": "orbital make-up of the electronic states", "method": {"name": "r²SCAN, with Löwdin's projections of the states", "program": "our DFT code", "known_error": "In our tests on 61 crystals, our DFT code and VASP agreed within 0.05 eV on a centre and 1 point on a share nine times in ten, but another choice of orbitals often changes a share by 10 to 60% of itself, and typically moves a centre by 0.1 eV, or by 0.3 for an early metal's d and 0.7 for a metal's p."}, "notes": ["Our DFT code projects the states on free atoms' orbitals, made orthogonal by Löwdin's method, and our own script averages over energy, so counts and shares are approximate.", "A shell's centre is the mean energy of the middle 80% of its filled states, over all its element's atoms, and its marks are the means around their 10% and 90% points. Its count includes its share of the bonds, so a formally empty shell has one too.", "Energies are from the Fermi level, and states are counted down to −12 eV, or −17 for Si 3p. A shell may have gaps between its marks, so its centre is a mean and needn't be a level. Weight in a distant band can pull a mark far out, and the centre too.", "Densities of states are of both spins, and are converged to about 5%, except beside narrow peaks and in dips. Those at the Fermi level are averaged over about 0.1 eV, so beside a steep edge they take in its tail.", "The rest of the states lies in shells that aren't named, such as most elements' outer s, or in no orbital, as between the atoms. Most metals' empty p shells aren't projected on, so their neighbours' counts and shares take in part of that weight."], "values": {"filled_shells": {"Cu 3d": {"electrons_per_atom": 9.7, "centre_eV": -3.7, "lower_mark_eV": -4.8, "upper_mark_eV": -2.5}, "Si 3p": {"electrons_per_atom": 3.6, "centre_eV": -3.78, "lower_mark_eV": -6.9, "upper_mark_eV": -0.7}}, "states_at_the_fermi_level_per_eV_per_atom": 0.27, "mean_states_per_eV_per_atom_in_ranges_from_the_fermi_level": {"−1.5 to 0 eV": 0.36, "−0.3 to 0 eV": 0.29, "0 to 0.3 eV": 0.27, "0 to 1.5 eV": 0.2}, "shares_at_the_fermi_level_percent": {"Si 3p": 57, "Cu 3d": 20, "the rest": 23}, "states_at_the_fermi_level_per_eV_per_atom_of_its_element": {"Cu 3d": 0.11, "Si 3p": 0.47}}, "structure": {"cell": {"a": 3.989, "b": 7.038, "c": 11.903}, "sites": [["Mg", "4i", 0, 0, 0.1326], ["Cu", "4g", 0, 0.3302, 0], ["Cu", "8l", 0, 0.1998, 0.3182], ["Si", "4h", 0, 0.3349, 0.5], ["Si", "4j", 0.5, 0, 0.314]], "relaxed_in": "r²SCAN", "starting_structure": "a calculated one from the Alexandria database"}, "ground_state": {"method": "r²SCAN", "program": "our DFT code", "energy_above_hull_meV_per_atom": 97, "magnetic_order": "none"}, "notes_on_the_results": {"notes": ["Within 1.5 eV of the Fermi level the density of states, per eV and atom and averaged over about 0.1 eV, is highest (0.43) at −1.30 eV. Within 1.5 eV of the Fermi level it is lowest (0.14) at +1.35 eV."]}, "run_times": {"this_property": ["Our DFT code, r²SCAN single point with density of states (12 atoms, 9×9×9 k-mesh, 17×17×17 k-mesh for the density of states): 48 s on 16 vCPUs (AMD EPYC)."]}}